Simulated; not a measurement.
{"formula": "BaSr2AsN", "space_group": "P4/mmm", "property": "band gap", "method": {"name": "HSE06, without phonons or spin–orbit coupling, but for the values that name the coupling", "program": "dft", "known_error": "In our tests on 27 semiconductors to which it gave under 1 eV, HSE06 missed the measured gap by 0.2 eV on average."}, "notes": ["The change that spin–orbit coupling makes to the gap is from HSE06 made self-consistent with it."], "caution": "The crystal's structure or ground state is in some doubt; see the notes after the results.", "values": {"band_gap_eV": 0.5, "gap_type": "direct", "valence_top_at": "Γ", "conduction_bottom_at": "Γ", "least_direct_gap_eV": 0.5, "band_gap_with_spin_orbit_eV": 0.5, "least_direct_gap_with_spin_orbit_eV": 0.5}, "structure": {"cell": {"a": 5.103, "c": 5.347}, "sites": [["Ba", "1a", 0, 0, 0], ["Sr", "2e", 0, 0.5, 0.5], ["As", "1c", 0.5, 0.5, 0], ["N", "1b", 0, 0, 0.5]], "relaxed_in": "r²SCAN+rVV10", "starting_structure": "a calculated one from the Alexandria database"}, "ground_state": {"method": "r²SCAN+rVV10", "program": "dft", "energy_above_hull_meV_per_atom": 70, "band_gap_eV": 0.0, "magnetic_order": "none"}, "notes_on_the_results": {"notes": ["The structure was relaxed as a metal's, since r²SCAN+rVV10 leaves it no gap.", "The remaining notes are on the crystal's structure and ground state.", "The ground state's bands, in r²SCAN+rVV10, touch or overlap only slightly, and that functional can close a real gap."]}, "run_times": {"this_property": ["HSE06 single point with band energies, 2 runs (5 atoms, 108 k-points): 12 s (bands at 3 k-points) and 13 s (bands at 1 k-point) on 16 vCPUs (AMD EPYC).", "r²SCAN+SOC single point with band energies (5 atoms, 192 k-points, with a search for the band edges over many further k-points): 7 s on 16 vCPUs (AMD EPYC).", "HSE06+SOC single point (5 atoms, 108 k-points): 43 s on 16 vCPUs (AMD EPYC).", "HSE06+SOC single point with band energies (5 atoms, 108 k-points, bands at 3 k-points): 82 s on 16 vCPUs (AMD EPYC).", "r²SCAN single point, 2 runs (5 atoms): 5 s (5×5×5 k-mesh) and 11 s (588 k-points) on 4 vCPUs (AMD EPYC).", "r²SCAN single point with band energies, 2 runs (5 atoms, 320 k-points): 8 s (bands at 3 k-points) and 13 s (bands at 165 k-points) on 4 vCPUs (AMD EPYC).", "Together these used 44 vCPU-minutes."]}}